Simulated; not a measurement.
{"formula": "Mn4Te3Se", "space_group": "P-6m2", "property": "relaxed structure and formation energy", "method": {"name": "r²SCAN", "program": "dft", "known_error": "On compounds other than oxides and halides in our tests, it missed measured formation enthalpies by 0.06 eV per atom and volumes by 1.6% on average. Its competing phases and elements may have used any of our builds. Put on one zero, their energies agreed within 0.13 meV per atom in nine of ten, but about one magnetic run in fifty ended in another state."}, "notes": ["A learned potential took the relaxation's first steps, and DFT finished it. No distortion of lower symmetry was looked for, except any that an order of spins or orbitals brings, so the crystal may be unstable against one.", "The values with spin–orbit coupling rest on a further run, with no atom moved and the spins started along c. All the others leave it out.", "The hull is built from a list of measured and predicted phases of these elements, in the same method. Most of those were relaxed by a learned potential and then loosely by DFT, which in a few left the potential's cell as it was.", "In our tests the cohesive energies of 22 transition metals missed by 0.4 eV per atom on average, and a compound carries its elements' errors in proportion.", "A label such as Mn1 counts that element's sites, in the structure's order.", "Our list of phases has no other structure of this formula, so none was compared.", "The relaxed crystal is itself among the listed phases, one from the Materials Project.", "With spin–orbit coupling a gap in r²SCAN is usually too narrow, so it needn't be nearer the real one than the gap without.", "r²SCAN can choose the wrong magnetic order, or give one to a crystal that really has none."], "caution": "Some of these results are doubtful; see the notes after them.", "structure": {"cell": {"a": 4.05, "c": 13.105}, "sites": [["Mn", "2g", 0, 0, 0.1281], ["Mn", "2g", 0, 0, 0.3849], ["Te", "1c", "1/3", "2/3", 0], ["Te", "2i", "2/3", "1/3", 0.2563], ["Se", "1d", "1/3", "2/3", 0.5]], "relaxed_in": "r²SCAN", "before_relaxation": {"source": "a calculated one from the Materials Project", "space_group": "P-6m2", "cell": {"a": 4.132, "c": 11.902}, "sites": [["Mn", "2g", 0, 0, 0.1257], ["Mn", "2g", 0, 0, 0.385], ["Te", "1c", "1/3", "2/3", 0], ["Te", "2i", "2/3", "1/3", 0.2521], ["Se", "1d", "1/3", "2/3", 0.5]]}}, "values": {"formation_energy_eV_per_atom": -0.629, "energy_above_hull_meV_per_atom": 62, "cohesive_energy_eV_per_atom": 3.41, "band_gap_eV": 0.77, "gap_is_direct": false, "least_direct_gap_eV": 1.19, "density_g_per_cm3": 6.08, "volume_Å3_per_atom": 23.27, "magnetic_order": "antiferromagnetic", "kind_of_order_is_decided_in_this_method": true, "net_moment_μB_per_formula_unit": 0.0, "formation_energy_with_spin_orbit_eV_per_atom": -0.62, "band_gap_with_spin_orbit_eV": 0.52, "dimensions_of_bonding": 3, "is_polar": false, "nearest_neighbours_Å": {"Mn–Se": 2.78, "Mn–Te": 2.88}, "neighbours": {"Mn1": "6 Te at 2.88 Å [MnTe₆ octahedron]", "Mn2": "3 Se at 2.78 Å, 3 Te at 2.88 Å and 1 Mn at 3.02 Å [MnSe₃Te₃ octahedron]", "Te1": "6 Mn at 2.88 Å", "Te2": "6 Mn at 2.88 Å", "Se": "6 Mn at 2.78 Å"}, "lowest_mixture_of_other_formulas": [{"formula": "MnTe", "space_group": "P4/nmm", "share_of_atoms": 0.75, "formation_energy_eV_per_atom": -0.607, "structure_is_from": "our own calculations"}, {"formula": "MnSe", "space_group": "F-43m", "share_of_atoms": 0.25, "formation_energy_eV_per_atom": -0.94, "structure_is_from": "the Materials Project"}], "energy_above_that_mixture_meV_per_atom": 62}, "notes_on_the_results": {"notes": ["Through its 6 Te, Mn1 shares faces with 2 Mn, edges with 6 Mn, and corners with 12 Mn (Mn–Te–Mn 132°). Through its 3 Te and 3 Se, Mn2 shares faces with 2 Mn, edges with 6 Mn, and corners with 12 Mn (Mn–Se/Te–Mn 130 to 132°).", "The formation energy is relative to antiferromagnetic δ-Mn (lower in r²SCAN than its usual form), trigonal Te and trigonal Se.", "The MnTe in the mixture lies 49 meV per atom below its usual form, which is in space group P6_3/mmc (COD 1537607).", "The MnSe in the mixture lies 40 meV per atom below its usual form, which is in space group Fm-3m (COD 1541251).", "The band gap is indirect, from Γ to a point near k = (0.47, 0, 0.29). The least direct gap lies at Γ. Here k is in the reciprocal axes of the conventional cell.", "Without a U, the gap in r²SCAN of a compound with moments on an open d shell can be several times too narrow."]}, "run_times": {"relaxation_and_ground_state": ["The learned potential PET-OMat, first guess at the structure, which DFT may not use (8 atoms): 8 s on 4 vCPUs (AMD EPYC).", "r²SCAN single point, 14 runs (8 atoms, spin-polarised): from 15 s (72 k-points) to 48 s (576 k-points) on 4 vCPUs (AMD EPYC), summing to 5.1 min.", "r²SCAN single point, 13 runs (16 atoms, spin-polarised, light settings): from 9 s (200 k-points) to 25 s (150 k-points) on 16 vCPUs, summing to 3.5 min.", "r²SCAN relaxation, 3 runs (8 atoms, spin-polarised): from 9 s (243 k-points, 2 steps) to 24 s (243 k-points, 8 steps) on 16 vCPUs (AMD EPYC), summing to 48 s.", "r²SCAN single point with band energies, 2 runs (8 atoms, 243 k-points, spin-polarised): 14 s (bands at 43 k-points) and 17 s (bands at 97 k-points) on 16 vCPUs (AMD EPYC).", "r²SCAN single point with band energies, 3 runs (8 atoms, spin-polarised): from 18 s (72 k-points, bands at 13 k-points) to 34 s (243 k-points, bands at 24 k-points) on 4 vCPUs (AMD EPYC), summing to 76 s.", "r²SCAN+SOC single point with band energies, 2 runs (8 atoms, 72 k-points): 6 s (bands at 13 k-points) and 10 s (with a search for the band edges over many further k-points) on 16 vCPUs (AMD EPYC).", "Together these used 1.8 vCPU-hours."]}}